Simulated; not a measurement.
{"formula": "LaPdAg", "space_group": "Pnma", "property": "phonon-limited electrical resistivity", "method": {"name": "Harmonic phonons and their coupling to the electrons by linear response in r²SCAN, without spin–orbit coupling, and then the Boltzmann equation, whose result our own script scales to the converged plasma energy", "program": "dft", "known_error": "In our tests it gave 0.35 to 1.6 times the measured resistivities of 37 compounds, and typically 0.85 times."}, "notes": ["The mesh of phonons stands for a supercell 11 Å wide. The electrons' smearing of 0.4 eV, with which the phonons were calculated, can hide a weak charge-density wave. For the sums over the Fermi surface, the phonons and their coupling were interpolated onto a much denser mesh.", "The resistivity that is given without an axis is the inverse of the conductivity's mean over directions, the mean free path is a mean too, and the plasma energy a root mean square.", "In our tests on 20 superconductors, λ in r²SCAN was typically 1.5 times the value inferred from experiment."], "caution": "Some of these results are doubtful; see the notes after them.", "values": {"resistivity_300K_microohm_cm": 29, "resistivity_by_axis_300K_microohm_cm": {"a": 29, "b": 23, "c": 39}, "resistivity_rise_300K_percent_per_K": 0.34, "resistivity_77K_microohm_cm": 6.1, "resistivity_of_8nm_wire_along_best_of_three_axes_300K_microohm_cm": 41, "current_weighted_mean_free_path_300K_nm": 7.7, "drude_lifetime_300K_fs": 14, "electronic_thermal_conductivity_by_wiedemann_franz_300K_W_per_m_K": 25, "plasma_energy_eV": 3.4, "plasma_energy_by_axis_eV": {"a": 3.4, "b": 3.8, "c": 3.0}, "root_mean_square_fermi_speed_1e6_m_per_s": 0.46, "states_of_both_spins_at_fermi_level_per_eV_per_atom": 0.47, "electron_phonon_coupling_lambda": 0.29, "transport_electron_phonon_coupling": 0.28, "phonon_energy_below_which_half_of_the_transport_coupling_lies_meV": 10, "phonon_energy_below_which_half_of_the_resistivity_at_77K_lies_meV": 9.8}, "structure": {"cell": {"a": 7.402, "b": 4.199, "c": 8.76}, "sites": [["La", "4c", 0.0585, 0.25, 0.1902], ["Pd", "4c", 0.2343, 0.25, 0.8752], ["Ag", "4c", 0.1229, 0.25, 0.5603]], "relaxed_in": "r²SCAN", "starting_structure": "a guess, made by putting other elements into another crystal's structure, and relaxing or resizing it with learned potentials"}, "ground_state": {"method": "r²SCAN", "program": "dft", "energy_above_hull_meV_per_atom": 0, "magnetic_order": "none"}, "notes_on_the_results": {"notes": ["In μΩ cm, the resistivity is 1207 times the transport coupling, λ_tr, over the square of the plasma energy in eV, times 0.98 for how fully 300 K excites the phonons, and times 1.00 for the rest: the current favours the states that scatter least, and the bands change within kT of the Fermi level. The rise with temperature and the value at 77 K are by Ziman's formula, which at 77 K lay 10 to 80% above the full Boltzmann equation in our tests.", "The wire is a square one along b, the best of three directions at right angles, whose walls scatter every electron diffusely. Wires in other directions may differ: in our two tests on cubic metals, they gave up to 7% more in NiAl, and about twice as much in ReO₃.", "The mean free path isn't scaled to the converged plasma energy, and its convergence with the mesh for the Fermi surface wasn't checked. With an eighth of the points on the mesh for the Fermi surface, the resistivity comes out within 1%, and the wire's differs by under 1%. The full mesh's density of states is within 3% of the converged one. The phonons' own mesh wasn't refined. At q = (0, 0, 0.5), q = (0, 0.5, 0.5), q = (0.5, 0, 0), q = (0.5, 0, 0.5), q = (0.5, 0.5, 0) and q = (0.5, 0.5, 0.5) in the reciprocal axes of the cell that is given, where a distortion would double the primitive cell, the phonons are merely interpolated, so an instability there could be missed.", "The remaining notes are on the crystal's structure and ground state.", "Learned potentials relaxed some other structures of this formula and put them higher, and DFT didn't calculate them, so one may still be lower."]}, "run_times": {"this_property": ["r²SCAN single point, 2 runs (12 atoms): 9 s (32 k-points) and 40 s (320 k-points) on 4 vCPUs (Intel Xeon).", "r²SCAN relaxation (12 atoms, 144 k-points, 4 steps): 18 s on 16 vCPUs (Intel Xeon).", "r²SCAN DFPT electron–phonon coupling with its ground state, Boltzmann resistivity and Eliashberg equations (12 atoms, 108 k-points, 4-point q-mesh, 2,048-point fine k- and q-mesh): 1.9 h on 60 vCPUs (Intel Xeon).", "Together these used 111 vCPU-hours."]}}